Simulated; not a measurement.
{"formula": "BaZn(CO3)F2", "space_group": "P6_3/m", "property": "electronic permittivity and Born charges", "method": {"name": "HSE06 perturbation theory, with the ions held, on the structure from r²SCAN", "program": "dft", "known_error": "In our tests of HSE06 on 19 crystals without moments, the electronic permittivity was typically 2% from the measured one, and at worst 35% too low."}, "notes": ["The indices and the reflectance, at normal incidence, hold well below the gap and above the vibrations, and the polarisability is by Clausius and Mossotti's relation. A single permittivity is a mean over directions, and the single index and the reflectance follow from the mean electronic permittivity. The principal indices are listed lowest first, and the birefringence is their spread.", "Tensors have x along a and y in the plane of a and b, and a Born tensor is that of the atom at its site's listed position, with a row for each direction of the field.", "The structure's stability wasn't tested in HSE06.", "The remaining notes are on the crystal's structure and ground state.", "The gap in r²SCAN is typically 20 to 30% too narrow, by our tests."], "structure": {"cell": {"a": 4.853, "c": 9.812}, "sites": [["Ba", "2b", 0, 0, 0], ["Zn", "2c", "1/3", "2/3", 0.25], ["C", "2d", "2/3", "1/3", 0.25], ["O", "6h", 0.3777, 0.1036, 0.25], ["F", "4f", "1/3", "2/3", 0.0456]], "relaxed_in": "r²SCAN", "starting_structure": "a measured one from the Crystallography Open Database"}, "values": {"electronic_permittivity": 2.69, "refractive_index": 1.64, "principal_refractive_indices": [1.574, 1.673, 1.673], "birefringence": 0.099, "reflectance_below_the_gap": 0.059, "electronic_polarisability_Å3_per_formula_unit": 8.62, "electronic_permittivity_tensor": [[2.8, 0, 0], [0, 2.8, 0], [0, 0, 2.48]], "born_charges_e": [{"site": "Ba", "mean": 2.74, "tensor": [[2.78, -0.05, 0], [0.05, 2.78, 0], [0, 0, 2.65]]}, {"site": "Zn", "mean": 2.24, "tensor": [[2.24, 0.17, 0], [-0.17, 2.24, 0], [0, 0, 2.23]]}, {"site": "C", "mean": 2.32, "tensor": [[3.21, -0.28, 0], [0.28, 3.21, 0], [0, 0, 0.53]]}, {"site": "O", "mean": -1.59, "tensor": [[-1.69, -0.49, 0], [-0.64, -2.17, 0], [0, 0, -0.91]]}, {"site": "F", "mean": -1.26, "tensor": [[-1.22, -0.04, 0], [0.04, -1.22, 0], [0, 0, -1.34]]}]}, "ground_state": {"method": "r²SCAN", "program": "dft", "energy_above_hull_meV_per_atom": 0, "magnetic_order": "none"}, "run_times": {"this_property": ["HSE06 single point (16 atoms, 18 k-points): 10 s on 16 vCPUs (AMD EPYC).", "HSE06 DFPT permittivity and Born charges with their ground state (16 atoms, 18 k-points): 2.0 min on 16 vCPUs (AMD EPYC).", "Together these used 34 vCPU-minutes."]}}